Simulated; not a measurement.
{"formula": "C8H13ClN4O3", "space_group": "C2", "property": "band gap", "method": {"name": "HSE06, without phonons or spin–orbit coupling, but for the values that name the coupling", "program": "dft", "known_error": "In our tests on crystals of molecules or rare-gas atoms, HSE06's gap was 2 to 4.6 eV narrower than our G₀W₀'s and 3.8 narrower than one measured band gap, though 0.3 above one edge of absorption."}, "notes": ["Coordinates of k are in the reciprocal axes of the conventional cell."], "structure": {"cell": {"a": 16.655, "b": 6.795, "c": 9.593, "beta": 107.99}, "sites": [["C", "4c", 0.0186, 0, 0.2095], ["C", "4c", 0.097, 0.9935, 0.3434], ["C", "4c", 0.1038, 0.4737, 0.2336], ["C", "4c", 0.124, 0.5139, 0.4698], ["C", "4c", 0.1299, 0.0885, 0.8434], ["C", "4c", 0.1881, 0.4552, 0.3045], ["C", "4c", 0.1998, 0.1249, 0.7739], ["C", "4c", 0.2416, 0.9285, 0.7574], ["H", "4c", 0.0087, 0.8559, 0.1555], ["H", "4c", 0.0014, 0.5309, 0.3113], ["H", "4c", 0.0302, 0.1032, 0.1303], ["H", "4c", 0.0459, 0.0609, 0.638], ["H", "4c", 0.0692, 0.466, 0.1186], ["H", "4c", 0.1133, 0.5372, 0.5742], ["H", "4c", 0.1738, 0.1916, 0.6661], ["H", "4c", 0.1927, 0.8343, 0.6874], ["H", "4c", 0.197, 0.8185, 0.1869], ["H", "4c", 0.2031, 0.7028, 0.0339], ["H", "4c", 0.2298, 0.3851, 0.8876], ["H", "4c", 0.2337, 0.3551, 0.1367], ["H", "4c", 0.2571, 0.4666, 0.5395], ["O", "4c", 0.0916, 0.0463, 0.4642], ["O", "4c", 0.1463, 0.0838, 0.9778], ["O", "4c", 0.1648, 0.9334, 0.3219], ["N", "4c", 0.0538, 0.0568, 0.7475], ["N", "4c", 0.0657, 0.5102, 0.3387], ["N", "4c", 0.1989, 0.4811, 0.4516], ["N", "4c", 0.238, 0.764, 0.1328], ["Cl", "4c", 0.1172, 0.5687, 0.8412]], "relaxed_in": "r²SCAN+rVV10", "starting_structure": "a measured one from the Crystallography Open Database"}, "values": {"band_gap_eV": 5.8, "gap_type": "indirect", "valence_top_at": "Γ", "conduction_bottom_at": "zone-boundary point k = (1, 0, 0)", "least_direct_gap_eV": 5.88, "least_direct_gap_at": "zone-boundary point k = (1, 0, −0.5)", "band_gap_with_spin_orbit_eV": 5.8}, "ground_state": {"method": "r²SCAN+rVV10", "program": "dft", "energy_above_hull_meV_per_atom": 147, "band_gap_eV": 4.68, "magnetic_order": "none"}, "notes_on_the_results": {"notes": ["Spin–orbit coupling doesn't change the gap in r²SCAN on this structure, and so is taken not to change HSE06's."]}, "run_times": {"this_property": ["HSE06 single point with band energies (58 atoms, 15 k-points, bands at 5 k-points): 30 s on 16 vCPUs (AMD EPYC).", "r²SCAN single point, 2 runs (58 atoms): 15 s (30 k-points) and 24 s (100 k-points) on 16 vCPUs (AMD EPYC).", "r²SCAN single point with band energies, 2 runs (58 atoms, 30 k-points): 19 s (bands at 24 k-points) and 38 s (bands at 66 k-points) on 16 vCPUs (AMD EPYC).", "r²SCAN+SOC single point with band energies (58 atoms, 30 k-points, with a search for the band edges over many further k-points): 1.8 min on 16 vCPUs (AMD EPYC).", "Together these used 62 vCPU-minutes.", "Of these, the runs added for a study of the band edges with spin–orbit coupling (methods run: r²SCAN, r²SCAN+SOC) used 54 vCPU-minutes.", "A calculation may also rest on runs that weren't added for it."]}}